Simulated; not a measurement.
{"formula": "NiSbSe", "space_group": "Pmn2_1", "property": "magnetic moments under pressure", "method": {"name": "r²SCAN, from cells of slightly less and more volume with the shape and atoms relaxed, at 0 K", "program": "dft", "known_error": "In our tests of r²SCAN on three strongly magnetic metals, the net moment's fall with pressure was within 12% of the measured one in two of them, but three times too small in YFe₂, and in 29 crystals whose d ln m/d ln V was 1 or more, another meta-GGA found no magnetic order in half, and typically differed by a factor of two in the rest."}, "notes": ["The values leave out spin–orbit coupling."], "caution": "The crystal's structure or ground state is in some doubt; see the notes after the results.", "structure": {"cell": {"a": 3.799, "b": 5.078, "c": 6.083}, "sites": [["Ni", "2a", 0, 0.2354, 0], ["Sb", "2a", 0, 0.4673, 0.3699], ["Se", "2a", 0, 0.0397, 0.6338]], "relaxed_in": "r²SCAN", "starting_structure": "a calculated one from the Alexandria database"}, "values": {"log_moment_slope_with_log_volume": 9.07, "hydrostatic_bulk_modulus_GPa": 93.1}, "ground_state": {"method": "r²SCAN", "program": "dft", "energy_above_hull_meV_per_atom": 0, "magnetic_order": "ferromagnetic", "kind_of_order_is_decided_in_this_method": false}, "notes_on_the_results": {"notes": ["With 2% less and more volume (steps of 0.02 in ln V), and the shape and atoms relaxed, in the same magnetic order, the pressure changes by +1.95 and −1.77 GPa, which is a bulk modulus of 93.1 GPa. Each 1% of volume changes a by 0.39%, b by 0.30% and c by 0.32%.", "The integral of the spin density's size, which is 0.11 μB per atom, changes by −18.92% when squeezed and by +17.38% when stretched, so d ln m/d ln V is 9.07. The net moment changes by −0.047 and +0.041 μB per formula unit.", "The remaining notes are on the crystal's structure and ground state.", "The magnetic order is undecided, since the lowest states are too close to rank with confidence. DFT often gives a metal weak moments that the real one lacks, so this one's may not be real."]}, "run_times": {"this_property": ["r²SCAN relaxation in a fixed cell, 6 runs (6 atoms, 756 k-points, spin-polarised): from 12 s (2 steps) to 91 s (4 steps) on 16 vCPUs, summing to 4.7 min."]}}